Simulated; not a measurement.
{"series": "Defects between the atoms in AlN, at a charge of −1, as scatterers of heat", "what_changes": "the guest", "about": "These values are gathered from the members' own records, and the series may have further members that aren't given here. A pair of members is compared in the methods that have both. The methods disagree on it if two put it in opposite orders, each by more than any stated margin, and it's otherwise too close to tell if one is within that margin. Signs are counted likewise. A percentage is null where the mean size is within the margin. Agreement between methods doesn't show that they're right.", "quantities": [{"quantity": "the thermal resistivity that 1e20 defects per cm³ add at 300 K, in m K/kW", "methods_and_checks": ["Each value is from VASP's force constants in that method, our T-matrix for one defect, and phono3py's Boltzmann equation, with our own sum over the three lowest branches. HSE06 and PBEsol take part of their force constants from r²SCAN, so the three aren't independent. Scattering by free carriers is left out, and for dopants that give them the measured added resistivity is typically four times r²SCAN's. For other impurities r²SCAN's is typically off by a factor of 1.6, either way. Both missed our pass mark of 1.5. Defects nearly always lower the conductivity, so the tally of signs says little here."], "members": [{"member": "H", "r²SCAN": 0.876, "HSE06": 0.904, "PBEsol": 1.01}, {"member": "P", "r²SCAN": 8.71, "HSE06": 8.34, "PBEsol": 9.34}, {"member": "Co", "r²SCAN": 4.71, "HSE06": 4.56, "PBEsol": 5.08}, {"member": "As", "note": "It's rough in r²SCAN and PBEsol, for a reason that its own record gives.", "r²SCAN": 11.0, "HSE06": 10.5, "PBEsol": 11.7}], "agreement": {"all methods": {"on_each_member's_sign": {"agree": 4, "disagree": 0}, "on_each_pair's_order": {"agree": 6, "disagree": 0}}, "HSE06 against r²SCAN": {"on_each_member's_sign": {"agree": 4, "disagree": 0}, "on_each_pair's_order": {"agree": 6, "disagree": 0}, "mean_difference": -0.248, "mean_absolute_difference_as_percent_of_the_mean_size": 4.1, "mean_absolute_difference_in_changes_between_members_as_percent_of_their_mean_size": 5.2}, "PBEsol against r²SCAN": {"on_each_member's_sign": {"agree": 4, "disagree": 0}, "on_each_pair's_order": {"agree": 6, "disagree": 0}, "mean_difference": 0.458, "mean_absolute_difference_as_percent_of_the_mean_size": 7.3, "mean_absolute_difference_in_changes_between_members_as_percent_of_their_mean_size": 5.7}}}, {"quantity": "the fall in the conductivity, as a mean over directions, at 300 K with 1e20 defects per cm³, in per cent", "methods_and_checks": ["Each value is from VASP's force constants in that method, our T-matrix for one defect, and phono3py's Boltzmann equation, with our own sum over the three lowest branches. HSE06 and PBEsol take part of their force constants from r²SCAN, so the three aren't independent. Scattering by free carriers is left out, and for dopants that give them the measured added resistivity is typically four times r²SCAN's. For other impurities r²SCAN's is typically off by a factor of 1.6, either way. Both missed our pass mark of 1.5. Defects nearly always lower the conductivity, so the tally of signs says little here."], "members": [{"member": "H", "r²SCAN": 22.9, "HSE06": 23.2, "PBEsol": 23.7}, {"member": "P", "r²SCAN": 74.7, "HSE06": 73.6, "PBEsol": 74.2}, {"member": "Co", "r²SCAN": 61.5, "HSE06": 60.4, "PBEsol": 61.0}, {"member": "As", "note": "It's rough in r²SCAN and PBEsol, for a reason that its own record gives.", "r²SCAN": 78.9, "HSE06": 77.8, "PBEsol": 78.2}], "agreement": {"margin": 1.0, "all methods": {"on_each_member's_sign": {"agree": 4, "disagree": 0}, "on_each_pair's_order": {"agree": 6, "disagree": 0}}, "HSE06 against r²SCAN": {"on_each_member's_sign": {"agree": 4, "disagree": 0}, "on_each_pair's_order": {"agree": 6, "disagree": 0}, "mean_difference": -0.75, "mean_absolute_difference_as_percent_of_the_mean_size": 1.5, "mean_absolute_difference_in_changes_between_members_as_percent_of_their_mean_size": 2.3}, "PBEsol against r²SCAN": {"on_each_member's_sign": {"agree": 4, "disagree": 0}, "on_each_pair's_order": {"agree": 6, "disagree": 0}, "mean_difference": -0.225, "mean_absolute_difference_as_percent_of_the_mean_size": 1.1, "mean_absolute_difference_in_changes_between_members_as_percent_of_their_mean_size": 2.5}}}]}